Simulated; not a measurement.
{"property": "capture of carriers at a defect's level", "host": "4H-SiC", "formula": "SiC", "space_group": "P6_3mc", "defect": "B on a site of C next to Be on a site of Si", "symbol": "B_C–Be_Si", "level": "(+1/0)", "lies_on": "the quasi-cubic site of C and the quasi-cubic site of Si", "method": "Every value is calculated by DFT, and not measured, in our plane-wave PAW DFT code. Each is under its method's name: the screened hybrid HSE06; DD-r²SCAN, which is r²SCAN with a share of 1/ε∞ = 0.151 of unscreened exact exchange; the middle-range hybrid HISS; or plain r²SCAN, whose gap is too narrow. The cell has 160 sites, on r²SCAN's lattice, with a shifted 2×2×2 k-mesh and smooth cutoffs centred on 390 eV (HSE06, DD-r²SCAN, HISS and r²SCAN). Each charge's start came from a search of many sites, shapes and spins in r²SCAN and HSE06, on an earlier build. HSE06 relaxed those starts. To find two states that a downhill path joins, one charge's structure is then given the other charge and relaxed. Each method relaxed both states at those spins, and followed each along the line through the minima, with closed shells kept unpolarised. Lower electronic states were searched for at both minima's structures, and not at the other points. The points take a looser SCF tolerance than the default, which moved a test's energy by under 0.2 meV. Where the carrier leaves its orbital on the defect, the difference of the two curves is extended as a straight line. Levels have Kumagai and Oba's correction (Phys. Rev. B 89, 195205), and count from that method's own band edges. The ions beyond the cell are added, as a second vibration that a point charge displaces, to the relaxation energies, Huang–Rhys factors, light, barriers and cross-sections. Cross-sections follow Alkauskas, Yan and Van de Walle (Phys. Rev. B 90, 075202), on each method's anharmonic curves. All take HSE06's electron–phonon coupling with the bands within 26 meV of the edge, uncorrected for the cell's charge, and a point charge's Sommerfeld factor at HSE06's harmonic mean mass. That analysis is by our own code. There is no spin–orbit coupling, dispersion term, vibrational entropy or narrowing of the gap by vibrations.", "lab_check": {"result": "This kind missed most of the marks that were set before it was compared with measurements. Only its levels passed. The figures are HSE06's, mostly for Si, Ge and GaN, and no gate oxide or silicon nitride was checked.", "levels": "Passed in HSE06 and DD-r²SCAN, and missed in the other two. 55 of 57 were found, and missed by 0.13 eV on average (10% of the gap), and by up to 0.67. DD-r²SCAN's missed by 0.13, HISS's by 0.18 and r²SCAN's by 0.28. Differences within a host missed by 0.14 eV, which is 90% of their mean size, though those over 0.2 eV had the right sign in 93% of pairs. The only three in oxides (Ga₂O₃ and ZnO) were all about 0.4 eV too shallow (34 to 71% of their depth). HSE06's gaps of GaN and AlN are 8% too narrow, and the other hybrids' 5 to 16% too wide. Oxides' gaps may be further off.", "relaxation_energies": "Missed. 20 were too large by 0.17 eV on average (53% of the measured mean), as an offset and not a factor, and the other hybrids' were larger still. In GaN about 0.07 eV of that comes from how the measured ones are defined. Changes within a host were good to 28%, and those over 0.1 eV had the right sign in 96% of pairs. Ten phonon energies were 37% too low, largely as they leave out the ions beyond the cell.", "light": "Missed. All 16 energies were too low, by 0.45 eV on average (17%; DD-r²SCAN's missed by 12% and HISS's by 11%) and by up to 1.3 in ZnO, though changes over 0.2 eV within a host all had the right sign. Ten widths in GaN were within 11% on average, but their order was unreliable.", "cross_sections": "Missed badly. 30 of 44 got a value. The 16 that release under three times their relaxation energy were off by a median factor of 10, and by up to 10⁵. The other 14 were off by a median factor of about 6,000, and by up to 10¹⁰ or more, nearly all too low, as were all 7 at attractive centres.", "barriers": "Missed. The cross-sections' own had a value for only 11, which missed by 0.02 eV on average, or as much as their size. Of the 16 classical barriers on the curves, 8 were under 0.1 eV, and the rest were 0.12 to 2.3 eV. So a high barrier or a small cross-section here doesn't show that the real capture is slow."}, "known_error": "A random sample, of 69 levels of 25 defects, was repeated in HSE06 in a cell about twice as large, at one k-point. In gaps over 2 eV the levels moved by 0.3% of the gap on average, the relaxation energies by 1.5% of their mean and the barriers by 5% of theirs. In narrower gaps those were 1.3%, 7% and 27%, the last mostly in a few cases. Cross-sections typically moved under twofold, but at worst by over 10⁵ (in Ge). By the later, fuller set of those repeats, about one in nine distances between the minima, and one in seven Huang–Rhys factors, moved by 10% or more. Searching 26 crossings in all coordinates changed their barriers by about 20% of their mean, and lowered 5 by over 0.1 eV. In a small cell, VASP's HSE06 repeated 172 sums of the two relaxation energies to 0.3% of their mean in the wider gaps, and to 0.5% in the narrower. In one more it ended in another electronic state, and was 55% higher. A barrier that rests on an extended curve is rough. Searching 61 defects again, with three times the random moves, found a lower state at 7 of their 183 stable charges (4%).", "definitions": "Q is the mass-weighted distance along the straight line from the higher charge's minimum (x = 0) to the lower's (x = 1). A charge's relaxation energy is its energy at the other's structure above its own minimum. Its phonon energy is from the cell's curvature along Q about that minimum, and its Huang–Rhys factor counts the phonons in its relaxation. A barrier on the curves is the least classical energy at which the two states meet, with the carrier at its band's edge. Tunnelling or a crossing off the line can make a real activation energy far lower, and a repulsive centre's field adds to it. Marcus's is (released − λ)²/4λ, for the mean relaxation energy λ, where the two are within twofold. A capture is inverted if it releases more than the final charge's relaxation energy. Light's energies are vertical ones, between the level and that band's edge. They're given where they lie in the gap and both charges keep the carrier on the defect, and don't show that it glows. A width is at half height, for a Gaussian. It takes one vibration along the line for all those in the cell, and so is narrower than they would give wherever soft and stiff ones both take part. A cross-section is for direct capture by many phonons alone, into one final structure, and is the coefficient over √(3kT/m), with the density-of-states mass. It leaves out capture through excited or hydrogen-like states, other vibrations, Auger capture and light, so a real one can be far larger. The carrier is taken to be in its band, though many oxides trap holes by themselves. A host's atom between the sites, with an empty site beside it, has sometimes just swung aside by about 1 Å, with its bonds whole. A small v is a vacancy.", "notes_with_values_in_HSE06_unless_they_name_another_method": ["Some of these results are doubtful; see the notes after them."], "band_gap_eV": {"HSE06": 3.14, "DD-r²SCAN": 3.5, "HISS": 3.68, "r²SCAN": 2.61}, "level_above_valence_band_eV": {"HSE06": 2.03, "DD-r²SCAN": 2.09, "HISS": 2.32, "r²SCAN": 1.58}, "distance_between_the_minima_u½Å": {"HSE06": 1.27, "DD-r²SCAN": 1.29, "HISS": 1.34, "r²SCAN": 1.26}, "longest_move_of_an_atom_Å": {"HSE06": 0.28, "DD-r²SCAN": 0.28, "HISS": 0.31, "r²SCAN": 0.27}, "part_of_each_relaxation_energy_from_ions_beyond_the_cell_eV": 0.09, "states": [{"charge": 1, "net_spin_μB": 0, "structure_in_HSE06": "One B lies between the sites, with 2 C at 1.66 Å, 1 Be at 1.84 Å and 1 Si at 2.13 Å. One Be lies between the sites, with 4 C at 1.70 to 2.03 Å, 1 B at 1.84 Å and 3 Si at 2.27 to 2.42 Å. A 4-fold site of Si is empty, 1.01 Å from the B and 1.08 Å from the Be. A 4-fold site of C is empty, 1.80 Å from the B and 2.95 Å from the Be. The two empty sites are 1.89 Å apart. Those two atoms are 1.84 Å apart.", "relaxation_energy_eV": {"HSE06": 0.5, "DD-r²SCAN": 0.52, "HISS": 0.58, "r²SCAN": 0.47}, "phonon_energy_meV": {"HSE06": 49, "DD-r²SCAN": 49, "HISS": 51, "r²SCAN": 48}, "Huang_Rhys_factor": {"HSE06": 9.1, "DD-r²SCAN": 9.4, "HISS": 10.0, "r²SCAN": 8.7}}, {"charge": 0, "net_spin_μB": 1, "structure_in_HSE06": "One B lies between the sites, with 2 C at 1.72 to 1.73 Å, 1 Be at 1.75 Å and 1 Si at 2.05 Å. One Be lies 0.83 Å from a 4-fold site of Si, with 3 C at 1.66 to 1.87 Å, 1 B at 1.75 Å and 1 Si at 2.40 Å. A 4-fold site of C is empty, 1.76 Å from the B and 2.68 Å from the Be. Those two atoms are 1.75 Å apart.", "relaxation_energy_eV": {"HSE06": 0.44, "DD-r²SCAN": 0.46, "HISS": 0.5, "r²SCAN": 0.42}, "phonon_energy_meV": {"HSE06": 43, "DD-r²SCAN": 44, "HISS": 45, "r²SCAN": 42}, "Huang_Rhys_factor": {"HSE06": 8.8, "DD-r²SCAN": 9.2, "HISS": 10.0, "r²SCAN": 8.5}}], "electron_capture": {"reaction": "B_C–Be_Si(+1) + e⁻ → B_C–Be_Si(0)", "centre": "attractive", "energy_released_eV": {"HSE06": 1.11, "DD-r²SCAN": 1.41, "HISS": 1.36, "r²SCAN": 1.03}, "barrier_rests_on_an_extended_curve_in": "HSE06, DD-r²SCAN and r²SCAN", "Marcus's_barrier_eV": {"HSE06": 0.22, "DD-r²SCAN": 0.43, "HISS": 0.31, "r²SCAN": 0.19}, "emitted_light_eV": {"HSE06": 0.68, "DD-r²SCAN": 0.95, "HISS": 0.86, "r²SCAN": 0.61}, "its_width_at_0_K_eV": {"HSE06": 0.36, "DD-r²SCAN": 0.37, "HISS": 0.39, "r²SCAN": 0.36}, "absorbed_light_that_frees_the_carrier_eV": {"HSE06": 1.61, "DD-r²SCAN": 1.93, "HISS": 1.94, "r²SCAN": 1.49}, "doubts_on_the_cross_section": "An attractive centre often captures much faster through its hydrogen-like states.", "direct_multiphonon_cross_section_at_300_K_cm²": {"HSE06": 2e-16, "DD-r²SCAN": 4.4e-18, "HISS": 2.4e-17, "r²SCAN": 4.7e-16}, "its_range_among_the_hybrids_in_decades": 1.7, "in_HSE06": {"coupling_eV_per_u½Å": 0.04, "coupling_taken_at": "B_C–Be_Si(0)", "Sommerfeld_factor_at_300_K": 9.5, "coefficient_at_300_K_cm³_per_s": 4e-09, "cross_section_cm²": {"150 K": 2.7e-16, "450 K": 2.3e-16}, "its_activation_energy_near_300_K_eV": 0.0}}, "hole_capture": {"reaction": "B_C–Be_Si(0) + h⁺ → B_C–Be_Si(+1)", "centre": "neutral", "energy_released_eV": {"HSE06": 2.03, "DD-r²SCAN": 2.09, "HISS": 2.32, "r²SCAN": 1.58}, "Marcus's_barrier_eV": {"HSE06": 1.3, "DD-r²SCAN": 1.31, "HISS": 1.45, "r²SCAN": 0.73}, "emitted_light_eV": {"HSE06": 1.53, "DD-r²SCAN": 1.57, "HISS": 1.74, "r²SCAN": 1.11}, "its_width_at_0_K_eV": {"HSE06": 0.4, "DD-r²SCAN": 0.41, "HISS": 0.43, "r²SCAN": 0.39}, "absorbed_light_that_frees_the_carrier_eV": {"HSE06": 2.46, "DD-r²SCAN": 2.55, "HISS": 2.82, "r²SCAN": 2.0}, "doubts_on_the_cross_section": "In HSE06 the capture releases over three times its relaxation energy, where one vibration gives far too little, and other routes usually take over.", "direct_multiphonon_cross_section_at_300_K_cm²": {"HSE06": 7.8e-24, "DD-r²SCAN": 3.4e-24, "HISS": "under 1e-24", "r²SCAN": 6.6e-21}, "in_HSE06": {"coupling_eV_per_u½Å": 0.0086, "coupling_taken_at": "B_C–Be_Si(+1)", "Sommerfeld_factor_at_300_K": 1.0, "coefficient_at_300_K_cm³_per_s": 7.1e-17, "cross_section_cm²": {"150 K": 2.6e-24, "450 K": 3.6e-23}, "its_activation_energy_near_300_K_eV": 0.08}}, "agreement_between_methods": {"the_level_lies": {"in the gap's upper half": "HSE06, DD-r²SCAN, HISS and r²SCAN"}, "the_lower_barrier_on_the_curves_is": {"the electron's": "HSE06, DD-r²SCAN, HISS and r²SCAN"}, "the_electron's_capture_is": {"inverted": "HSE06, DD-r²SCAN, HISS and r²SCAN"}, "the_hole's_capture_is": {"inverted": "HSE06, DD-r²SCAN, HISS and r²SCAN"}, "range_of_λ_among_the_hybrids_as_percent_of_its_mean": 15}, "atoms_in_HSE06": {"orbital_that_takes_the_carrier": "By Löwdin's projections at x = 0.5 and one k-point, which can make like atoms differ, it has 45% on B1 (mostly p), and 5% on the half of the atoms that is furthest from the defect.", "bonds_and_near_distances_that_change_most_Å_from_+1_to_0": ["C4–Be1 2.030 → 2.350", "Si8–Be1 2.417 → 2.591", "Si7–Be1 2.415 → 2.588", "Si4–Be1 2.272 → 2.399", "B1–Be1 1.841 → 1.753", "Si3–B1 2.126 → 2.051"], "columns": "atom | place at x = 0, in Å from the defect's middle | move to x = 1, in Å | moments at x = 0 and 1, in μB | Bader charges likewise", "nearest_atoms": ["B1 | 0.67 -0.38 0.06 | 0.04 -0.02 0.07 | 0.00 0.32 | 0.54 -0.02", "Be1 | -0.36 0.21 -1.35 | -0.04 0.03 0.28 | 0.00 0.06 | 1.67 1.66", "C1 | 1.32 0.85 -0.84 | 0.02 0.01 -0.01 | 0.00 0.04 | -2.81 -2.80", "C2 | -0.08 -1.57 -0.84 | 0.00 -0.02 -0.01 | 0.00 0.04 | -2.81 -2.80", "C3 | -1.80 1.04 -1.02 | -0.04 0.02 0.00 | 0.00 0.01 | -2.93 -2.96", "Si1 | -0.25 1.81 2.26 | -0.04 -0.06 0.01 | 0.00 0.04 | 2.16 2.10", "Si2 | -1.70 -0.69 2.26 | 0.03 0.07 0.01 | 0.00 0.05 | 2.16 2.10", "Si3 | 1.45 -0.84 1.98 | 0.03 -0.02 -0.01 | 0.00 0.03 | 2.53 2.56", "C4 | -0.19 0.11 -3.37 | 0.01 0.00 -0.04 | 0.00 0.01 | -2.92 -2.88", "Si4 | -1.82 1.05 -2.87 | 0.04 -0.02 0.01 | 0.00 0.01 | 2.87 2.87", "Si5 | 1.45 -2.62 -0.28 | -0.01 0.04 -0.01 | 0.00 0.04 | 2.86 2.86", "Si6 | 3.00 0.06 -0.28 | -0.03 -0.01 -0.01 | 0.00 0.04 | 2.86 2.86", "Si7 | -0.14 -1.70 -2.82 | 0.01 0.02 0.02 | 0.00 0.01 | 2.82 2.83", "Si8 | 1.41 0.97 -2.82 | -0.01 -0.02 0.02 | 0.00 0.01 | 2.82 2.83"]}, "curves_in_HSE06": {"columns": "x | Q in u½Å | the cell's energy in eV above its own minimum, of B_C–Be_Si(+1) | of B_C–Be_Si(0). Brackets mark a point that the curve leaves out, as one charge's electrons are changing their state there or before it, and a dash one that wasn't obtained.", "points": ["-1.86 | -2.36 | 2.679 | –", "-1.47 | -1.87 | 1.461 | –", "-1.05 | -1.33 | 0.648 | (1.564)", "-0.56 | -0.71 | 0.165 | 0.879", "0.00 | 0.00 | 0.000 | 0.347", "0.25 | 0.32 | 0.028 | 0.195", "0.50 | 0.63 | 0.109 | 0.087", "0.75 | 0.95 | 0.238 | 0.022", "1.00 | 1.27 | 0.412 | 0.000", "1.63 | 2.07 | 1.053 | 0.149", "2.26 | 2.87 | 1.961 | 0.620", "2.86 | 3.63 | 3.099 | 1.416", "3.47 | 4.40 | 4.547 | 2.610"]}, "host_crystal": {"primitive_cell_Å": ["3.0779 0.0000 0.0000", "-1.5390 2.6655 0.0000", "0.0000 0.0000 10.0772"], "supercell_matrix": [[0, 4, 0], [2, -1, -1], [-5, -2, 0]], "nearest_image_Å": 12.3, "means_over_directions_in_r²SCAN": {"optical_permittivity": 6.64, "static_permittivity": 10.0, "mean_longitudinal_optical_phonon_meV": 121}, "masses_of_one_band_and_valley_in_HSE06": {"electron": {"density_of_states": 0.35, "harmonic_mean": 0.34}, "hole": {"density_of_states": 1.6, "harmonic_mean": 0.68}}}, "notes_on_the_results": {"notes_with_values_in_HSE06_unless_they_name_another_method": ["This B_C–Be_Si(+1) lies 0.19 eV above the lowest that was found at that charge, which lies on the hexagonal site of C and the hexagonal site of Si and is no longer the defect as it's named. The level between the two charges' lowest states, which needs a change of site, is at 0.68 eV from the valence band's edge.", "In B_C–Be_Si(+1), B has left its site.", "In B_C–Be_Si(+1), Be has left its site.", "B_C–Be_Si(+1) is never the lowest charge among the forms that keep its name (a negative U), by at least 0.40 eV: +2 and -1 are equal at 0.61 eV from the valence band's edge, though their lowest states and its own aren't all on one kind of site.", "The search for starts, in HSE06 or r²SCAN, met a state a little under its own lowest B_C–Be_Si(+1), at this charge or another, in which the host had rearranged further or another defect had formed. That state wasn't taken as a start.", "This B_C–Be_Si(0) lies 1.55 eV above the lowest that was found at that charge, which lies on the hexagonal site of Si and the quasi-cubic site of C. The level between the two charges' lowest states, which needs a change of site, is at 0.68 eV from the valence band's edge.", "In B_C–Be_Si(0), B has left its site.", "B_C–Be_Si(0) is never the lowest charge (a negative U), by at least 0.27 eV: +2 and -1 are equal at 0.61 eV from the valence band's edge, though their lowest states and its own aren't all on one kind of site."]}, "run_times": ["HSE06 relaxation and search for lower electronic states in our DFT code, 4 runs (160 atoms): 21 to 48 s each on one H100.", "HSE06 in our DFT code: both charges' relaxations, the points of both curves, and the searches for lower electronic states (160 atoms): 166 s on one H100.", "HSE06 relaxation of the perfect supercell, and band edges in the primitive cell, in our DFT code (160 atoms): 12 s on one H200.", "HSE06 electron–phonon couplings with the band edges in our DFT code (160 atoms): 103 s on one H100.", "DD-r²SCAN in our DFT code: both charges' relaxations, the points of both curves, and the searches for lower electronic states (160 atoms): 285 s on one H100.", "DD-r²SCAN relaxation of the perfect supercell, and band edges in the primitive cell, in our DFT code (160 atoms): 15 s on one H100.", "HISS in our DFT code: both charges' relaxations, the points of both curves, and the searches for lower electronic states (160 atoms): 215 s on one H100.", "HISS relaxation of the perfect supercell, and band edges in the primitive cell, in our DFT code (160 atoms): 33 s on one H200.", "r²SCAN in our DFT code: both charges' relaxations, the points of both curves, and the searches for lower electronic states (160 atoms): 942 s on 32 vCPUs (Intel Xeon 6975P-C).", "r²SCAN relaxation of the perfect supercell, and band edges in the primitive cell, in our DFT code (160 atoms): 17 s on 32 vCPUs (AMD EPYC)."]}